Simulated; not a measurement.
{"formula": "Rb2CdPuO6", "space_group": "Fm-3m", "property": "relaxed structure and formation energy", "method": {"name": "r²SCAN", "program": "dft", "known_error": "On compounds of Pa to Cm in our tests, with or without rVV10, it missed over 50 measured formation enthalpies by 0.07 to 0.08 eV per atom and 147 volumes by 2.2% on average."}, "notes": ["A learned potential took the relaxation's first steps, and DFT finished it. No distortion of lower symmetry was looked for, except any that an order of spins or orbitals brings, so the crystal may be unstable against one.", "The values with spin–orbit coupling rest on a further run, with no atom moved and the spins started along c. All the others leave it out. With Pa to Cm we haven't tested the coupling's effect on the formation energy against measurement, and it can differ much between functionals and between programs.", "The hull is built from a list of measured and predicted phases of these elements, in the same method. Most of those were relaxed by a learned potential and then loosely by DFT, which in a few left the potential's cell as it was.", "In our tests the cohesive energies of Th to Cm missed by up to 1 eV per atom.", "The density takes Pu's mass number as 244.", "The states at the Fermi level are averaged over about 0.1 eV.", "The formation energy is relative to bcc Rb, hcp Cd, distorted δ-Pu (not its usual form, antiferromagnetic in r²SCAN, unlike the real metal) and O₂ molecules.", "Our list of phases has no other structure of this formula, so none was compared.", "A partly filled 5f shell has several states in r²SCAN, and a calculation can end in one that is up to 0.1 eV per atom above the lowest, with another gap and another ranking of the magnetic orders.", "The moments on plutonium are the spins alone, without the orbital moment, which opposes the spin and is usually as large or larger. The real moments on plutonium, and their order, may be quite different, or they may vanish.", "Plutonium has no stable isotope, so this crystal is radioactive.", "r²SCAN can give a metal moments that are too large, or that the real one lacks, and can choose the wrong order."], "caution": "Some of these results are doubtful; see the notes after them.", "values": {"formation_energy_eV_per_atom": -1.913, "energy_above_hull_meV_per_atom": 64, "cohesive_energy_eV_per_atom": 4.2, "band_gap_eV": 0.0, "states_at_fermi_level_per_eV_per_atom": 0.35, "unenhanced_sommerfeld_coefficient_mJ_per_K2_per_mol_of_atoms": 0.83, "density_g_per_cm3": 6.72, "volume_Å3_per_atom": 15.41, "magnetic_order": "ferromagnetic", "kind_of_order_is_decided_in_this_method": true, "net_moment_μB_per_formula_unit": 2.0, "formation_energy_with_spin_orbit_eV_per_atom": -1.996, "band_gap_with_spin_orbit_eV": 0.0, "states_at_fermi_level_with_spin_orbit_per_eV_per_atom": 0.35, "dimensions_of_bonding": 3, "is_polar": false, "nearest_neighbours_Å": {"Pu–O": 1.97, "Cd–O": 2.28, "Rb–O": 3.01}, "neighbours": {"Rb": "12 O at 3.01 Å [RbO₁₂ cuboctahedron]", "Cd": "6 O at 2.28 Å [CdO₆ octahedron]", "Pu": "6 O at 1.97 Å [PuO₆ octahedron]", "O": "1 Pu at 1.97 Å, 1 Cd at 2.28 Å and 4 Rb at 3.01 Å"}, "shortest_distances_of_other_pairs_Å": {"Rb–Cd": 3.69, "Rb–Pu": 3.69}, "lowest_mixture_of_other_formulas": [{"formula": "Rb2PuO4", "space_group": "I4/mmm", "share_of_atoms": 0.7, "formation_energy_eV_per_atom": -2.46, "structure_is_from": "the Materials Project"}, {"formula": "CdO", "space_group": "Fm-3m", "share_of_atoms": 0.2, "formation_energy_eV_per_atom": -1.257, "structure_is_from": "the Materials Project"}, {"formula": "O2", "space_group": "C2/m", "share_of_atoms": 0.1, "formation_energy_eV_per_atom": -0.028, "structure_is_from": "the Materials Project"}], "energy_above_that_mixture_meV_per_atom": 64}, "structure": {"cell": {"a": 8.511}, "sites": [["Rb", "8c", 0.25, 0.25, 0.25], ["Cd", "4a", 0, 0, 0], ["Pu", "4b", 0.5, 0.5, 0.5], ["O", "24e", 0.2682, 0, 0]], "relaxed_in": "r²SCAN", "before_relaxation": {"source": "a calculated one from the Alexandria database", "space_group": "Fm-3m", "cell": {"a": 8.674}, "sites": [["Rb", "8c", 0.25, 0.25, 0.25], ["Cd", "4a", 0, 0, 0], ["Pu", "4b", 0.5, 0.5, 0.5], ["O", "24e", 0.2709, 0, 0]]}}, "notes_on_the_results": {"notes": ["Through its 6 O, Cd shares corners with 6 Pu. Through its 6 O, Pu shares corners with 6 Cd. That count leaves out Rb.", "r²SCAN puts the filled 5f levels of plutonium too high and the empty ones too low, which can close a gap, and then makes its magnetic order unreliable. Such salts are usually insulators, so the real crystal may well have a gap."]}, "run_times": {"relaxation_and_ground_state": ["The learned potential PET-OMat, first guess at the structure, which DFT may not use (10 atoms): 8 s on 4 vCPUs (Intel Xeon).", "r²SCAN single point, 20 runs: from 5 s (10 atoms, 6×6×6 k-mesh, light settings) to 67 s (20 atoms, 108 k-points, spin-polarised, light settings) on 4 vCPUs (Intel Xeon), summing to 7.7 min.", "r²SCAN single point, 10 runs (spin-polarised): from 21 s (20 atoms, 108 k-points, light settings) to 5.1 min (40 atoms, 128 k-points) on 16 vCPUs (Intel Xeon), summing to 19 min.", "r²SCAN relaxation, 6 runs (spin-polarised): from 15 s (10 atoms, 6×6×6 k-mesh, 5 steps) to 3.7 min (40 atoms, 100 k-points, 5 steps) on 16 vCPUs, summing to 13 min.", "r²SCAN single point with band energies, 2 runs (10 atoms, 8×8×8 k-mesh, bands at 68 k-points, spin-polarised): 14 to 16 s each on 16 vCPUs (Intel Xeon).", "r²SCAN single point with band energies (10 atoms, 8×8×8 k-mesh, bands at 31 k-points, spin-polarised): 36 s on 4 vCPUs (Intel Xeon).", "r²SCAN single point with density of states, 2 runs (10 atoms, 5×5×5 k-mesh, 10×10×10 k-mesh for the density of states, spin-polarised): 25 to 27 s each on 4 vCPUs (Intel Xeon).", "r²SCAN+SOC single point with density of states (10 atoms, 5×5×5 k-mesh, 10×10×10 k-mesh for the density of states): 81 s on 16 vCPUs (Intel Xeon).", "Together these used 9.6 vCPU-hours."]}}